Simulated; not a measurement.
{"formula": "V2AlC", "space_group": "P6_3/mmc", "property": "a first look at the mean thermal expansion and, from orthorhombic up, each axis's", "method": {"name": "quasi-harmonic phonons in a learned potential, starting from the crystal as relaxed in r²SCAN", "program": "the learned potential PET-MAD", "settings": {"potential": "PET-MAD"}, "run_in": "PET-MAD", "by_quantity": ["bulk modulus: PET-MAD, Reuss's bound at 300 K, on a structure that the potential relaxed and DFT didn't", "Grüneisen parameter: PET-MAD, quasi-harmonic to first order, on a structure that the potential relaxed and DFT didn't, at 300 K", "heat capacity: PET-MAD, quasi-harmonic to first order, at constant pressure, on a structure that the potential relaxed and DFT didn't, at 300 K", "linear thermal expansion: PET-MAD, quasi-harmonic to first order, on a structure that the potential relaxed and DFT didn't, at 300 K; a mean over directions", "mean linear thermal expansion: PET-MAD, quasi-harmonic to first order, on a structure that the potential relaxed and DFT didn't; a mean over directions"], "in_general": "The potential, not DFT, relaxes the crystal, whose phonons are calculated with it pulled and pushed. Grüneisen's relation gives the expansion, at the volume of 0 K. A potential's phonons can change erratically with strain. Which axis expands most is often wrong. The potential gives the forces and stresses. Our own scripts relax the crystal and take its compliance and force constants by finite differences, phonopy interpolates those, and the scripts sum over the modes.", "caveats": ["This first-order formula was chosen here over the full quasi-harmonic one because it matched measured expansions better, and this crystal may have been among those compared."]}, "notes": ["Thermal expansion, quasi-harmonic to first order, in the learned potential PET-MAD, which learned r²SCAN. The potential itself relaxed the crystal, to 11.84 Å³ per atom, and every value here is for that structure, which DFT didn't relax. The phonons are on a dense mesh, with the crystal pulled and pushed a little. The axes are those of its cell in P6_3/mmc, with a = 2.88 and c = 13.22 Å. The values along them are very unsure: the length of our pulls alone can part two equivalent directions by 10 × 10⁻⁶/K, as it did when hcp Zr was treated as orthorhombic. It leaves out electrons, spins, defects, melting and other changes of phase, and any anharmonicity beyond the modes' shift with strain."], "structure": {"cell": {"a": 2.885, "c": 13.116}, "sites": [["V", "4f", "1/3", "2/3", 0.5856], ["Al", "2c", "1/3", "2/3", 0.25], ["C", "2a", 0, 0, 0]], "relaxed_in": "r²SCAN", "starting_structure": "a calculated one from the Materials Project"}, "values": {"mean_linear_thermal_expansion_at_300_K_by_a_learned_potential_in_10⁻⁶/K": 8.1, "mean_linear_thermal_expansion_from_300_to_1000_K_by_a_learned_potential_in_10⁻⁶/K": 9.5, "mean_Grüneisen_parameter_at_300_K_by_a_learned_potential": 1.47, "thermal_pressure_coefficient_at_300_K_by_a_learned_potential_in_MPa/K": 3.91, "Reuss_bulk_modulus_at_300_K_by_a_learned_potential_in_GPa": "160.1 (and 164.1 at 0 K without vibrations)", "heat_capacity_at_constant_pressure_at_300_K_by_a_learned_potential_in_J/(K·mol_of_atoms)": 19.3, "thermal_expansion_along_a_at_300_K_by_a_learned_potential_in_10⁻⁶/K": 10.5, "thermal_expansion_along_b_at_300_K_by_a_learned_potential_in_10⁻⁶/K": 10.5, "thermal_expansion_along_c_at_300_K_by_a_learned_potential_in_10⁻⁶/K": 3.2}, "notes_on_the_results": {"notes": ["At 300 K the mean linear coefficient is 8.1 × 10⁻⁶/K: 10.5 across c and 3.2 along c. The mean coefficient is 3.0 at 100 K, 6.5 at 200 K, 8.9 at 400 K, 9.3 at 500 K, 9.7 at 700 K, 10.0 at 1000 K and 10.1 at 1300 K, and averages 9.5 from 300 to 1000 K. The modes and the stiffness are kept as at 0 K, so a real crystal's coefficient usually rises further when hot.", "At 300 K the coefficient is the mean Grüneisen parameter, 1.47, times the heat capacity, 2.65 J/(K cm³), over three times the bulk modulus, 161.4 GPa by Reuss's bound, all at the volume that zero-point motion gives at 0 K. The first two multiply to the thermal pressure coefficient, by which the pressure rises at fixed volume: 3.91 MPa/K.", "The lowest third of the modes, at 207 cm⁻¹ on average and with 70% of their kinetic energy on V, have a Grüneisen parameter of 1.50, and add 3.3 × 10⁻⁶/K to the mean coefficient. For the middle third (293 cm⁻¹, 53% on V) those are 1.57 and 3.2, and for the highest (604 cm⁻¹, 70% on C) 1.27 and 1.6.", "If the cell were held, the thermal pressure would grow by 4.25 across c and 3.08 along c, in MPa/K. The compliances that turn that into strain, at the volume of 0 K, are S₁₁ + S₁₂ = 3.17, S₁₃ = −0.96 and S₃₃ = 3.70 per TPa.", "Zero-point motion changes the static crystal's volume by +0.76%, and warming to 300 K by a further +0.40%. That takes the bulk modulus from the static crystal's 164.1 GPa to 160.1. The heat capacity at 300 K is 19.1 J/(K·mol of atoms) at constant volume, and 19.3 at constant pressure."], "on_the_method": {"caveats": ["The phonons are on a dense mesh, with the crystal pulled and pushed a little. The axes are those of its cell in P6_3/mmc, with a = 2.88 and c = 13.22 Å. The values along them are very unsure: the length of our pulls alone can part two equivalent directions by 10 × 10⁻⁶/K, as it did when hcp Zr was treated as orthorhombic. It leaves out electrons, spins, defects, melting and other changes of phase, and any anharmonicity beyond the modes' shift with strain."]}}, "run_times": {"this_calculation": ["The learned potential PET-MAD, relaxation (8 atoms): 15 s on 4 vCPUs (AMD EPYC).", "The learned potential PET-MAD, relaxation, and quasi-harmonic phonons in supercells (8-atom unit cell): 1.9 min on 4 vCPUs (AMD EPYC).", "Together these used 8.7 vCPU-minutes."]}}